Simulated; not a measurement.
{"formula": "La2V2N5", "space_group": "P1", "property": "electric field gradients and quadrupole couplings", "method": {"name": "r²SCAN", "program": "dft", "known_error": "In our tests on 74 crystals, none a known magnet or with a U, 83 quadrupole couplings lay typically 10% from the measured ones, but small ones can be far off, and in four salts with nearly degenerate d orbitals Fe's Mössbauer splittings were mostly 1.6 to 3 times too large."}, "notes": ["The gradients are for atoms at rest. Vzz is the tensor's principal value of largest size. A coupling is the size of eQVzz/h, for the isotope's tabulated quadrupole moment Q (Stone, IAEA, INDC(NDS)-0833, 2021). A site's number counts its element's sites in the structure's order.", "The gradients are those of the magnetic state, whose order, uneven filling of the orbitals or slight distortion can give a site a gradient or an asymmetry that the structure's symmetry forbids. Where it makes a site's atoms differ, the largest is given. An NQR line leaves out the hyperfine field of that order, which would split it.", "The remaining notes are on the crystal's structure and ground state.", "r²SCAN can choose the wrong magnetic order, or give one to a crystal that really has none."], "caution": "Some of these results are doubtful; see the notes after them.", "structure": {"cell": {"a": 5.506, "b": 5.745, "c": 8.791, "alpha": 108.98, "beta": 108.02, "gamma": 90.02}, "sites": [["La", "1a", 0, 0, 0], ["La", "1a", 0.2299, 0.2492, 0.4429], ["La", "1a", 0.4988, 0.5353, 0], ["La", "1a", 0.7309, 0.7268, 0.4437], ["V", "1a", 0.1432, 0.6409, 0.2475], ["V", "1a", 0.3271, 0.9493, 0.713], ["V", "1a", 0.6419, 0.1395, 0.2443], ["V", "1a", 0.8258, 0.2979, 0.7108], ["N", "1a", 0.0092, 0.0342, 0.7201], ["N", "1a", 0.2495, 0.7204, 0.4956], ["N", "1a", 0.3283, 0.3775, 0.2047], ["N", "1a", 0.3564, 0.8886, 0.2324], ["N", "1a", 0.4766, 0.8878, 0.8967], ["N", "1a", 0.5085, 0.2217, 0.7204], ["N", "1a", 0.7471, 0.3067, 0.4933], ["N", "1a", 0.8292, 0.3627, 0.2051], ["N", "1a", 0.8575, 0.8769, 0.2327], ["N", "1a", 0.9768, 0.5462, 0.8903]], "relaxed_in": "r²SCAN", "starting_structure": "a calculated one from the Alexandria database"}, "values": {"sites": {"La1": {"Vzz_1e21_V_per_m2": 7.29, "asymmetry": 0.65, "isotope": "139La", "quadrupole_coupling_size_MHz": 36.3, "highest_NQR_line_MHz": 7.43}, "La2": {"Vzz_1e21_V_per_m2": -6.81, "asymmetry": 0.51, "isotope": "139La", "quadrupole_coupling_size_MHz": 33.9, "highest_NQR_line_MHz": 7.08}, "La3": {"Vzz_1e21_V_per_m2": 7.52, "asymmetry": 0.52, "isotope": "139La", "quadrupole_coupling_size_MHz": 37.4, "highest_NQR_line_MHz": 7.8}, "La4": {"Vzz_1e21_V_per_m2": -6.84, "asymmetry": 0.46, "isotope": "139La", "quadrupole_coupling_size_MHz": 34.1, "highest_NQR_line_MHz": 7.14}, "V1": {"Vzz_1e21_V_per_m2": 6.81, "asymmetry": 0.44, "Vzz_axis": "towards a neighbouring N", "isotope": "51V", "quadrupole_coupling_size_MHz": 8.57, "highest_NQR_line_MHz": 1.8}, "V2": {"Vzz_1e21_V_per_m2": -7.81, "asymmetry": 0.46, "Vzz_axis": "at 25° to its shortest bond (to N)", "isotope": "51V", "quadrupole_coupling_size_MHz": 9.82, "highest_NQR_line_MHz": 2.06}, "V3": {"Vzz_1e21_V_per_m2": 6.66, "asymmetry": 0.41, "Vzz_axis": "towards a neighbouring N", "isotope": "51V", "quadrupole_coupling_size_MHz": 8.37, "highest_NQR_line_MHz": 1.76}, "V4": {"Vzz_1e21_V_per_m2": -7.67, "asymmetry": 0.42, "Vzz_axis": "at 25° to its shortest bond (to N)", "isotope": "51V", "quadrupole_coupling_size_MHz": 9.65, "highest_NQR_line_MHz": 2.03}, "N1": {"Vzz_1e21_V_per_m2": 1.42, "asymmetry": 0.37, "isotope": "14N", "quadrupole_coupling_size_MHz": 0.703, "highest_NQR_line_MHz": 0.593}, "N2": {"Vzz_1e21_V_per_m2": -1.87, "asymmetry": 0.42, "isotope": "14N", "quadrupole_coupling_size_MHz": 0.926, "highest_NQR_line_MHz": 0.792}, "N3": {"Vzz_1e21_V_per_m2": 1.46, "asymmetry": 1.0, "isotope": "14N", "quadrupole_coupling_size_MHz": 0.72, "highest_NQR_line_MHz": 0.72}, "N4": {"Vzz_1e21_V_per_m2": 1.03, "asymmetry": 0.35, "isotope": "14N", "quadrupole_coupling_size_MHz": 0.508, "highest_NQR_line_MHz": 0.425}, "N5": {"Vzz_1e21_V_per_m2": -3.06, "asymmetry": 0.53, "isotope": "14N", "quadrupole_coupling_size_MHz": 1.51, "highest_NQR_line_MHz": 1.33}, "N6": {"Vzz_1e21_V_per_m2": 1.43, "asymmetry": 0.4, "isotope": "14N", "quadrupole_coupling_size_MHz": 0.709, "highest_NQR_line_MHz": 0.602}, "N7": {"Vzz_1e21_V_per_m2": -1.89, "asymmetry": 0.45, "isotope": "14N", "quadrupole_coupling_size_MHz": 0.936, "highest_NQR_line_MHz": 0.808}, "N8": {"Vzz_1e21_V_per_m2": -1.46, "asymmetry": 0.98, "isotope": "14N", "quadrupole_coupling_size_MHz": 0.722, "highest_NQR_line_MHz": 0.719}, "N9": {"Vzz_1e21_V_per_m2": 1.01, "asymmetry": 0.37, "isotope": "14N", "quadrupole_coupling_size_MHz": 0.501, "highest_NQR_line_MHz": 0.422}, "N10": {"Vzz_1e21_V_per_m2": -3.17, "asymmetry": 0.5, "isotope": "14N", "quadrupole_coupling_size_MHz": 1.57, "highest_NQR_line_MHz": 1.37}}}, "ground_state": {"method": "r²SCAN", "program": "dft", "energy_above_hull_meV_per_atom": 11, "magnetic_order": "antiferromagnetic", "kind_of_order_is_decided_in_this_method": false}, "notes_on_the_results": {"notes": ["By Löwdin's projections, V1's d orbitals hold 3.48 electrons, and dxy + dx²−y² − (dxz + dyz)/2 − dz² is −0.06, with z along the axis of Vzz; V2's d orbitals hold 3.53 electrons, and dxy + dx²−y² − (dxz + dyz)/2 − dz² is −0.24, with z along the axis of Vzz; V4's d orbitals hold 3.54 electrons, and dxy + dx²−y² − (dxz + dyz)/2 − dz² is −0.24, with z along the axis of Vzz. These counts move charge from anions to cations, so they compare only between sites with like neighbours, and to about 0.03 electron. A positive imbalance makes Vzz more positive, but uneven p orbitals, which aren't counted, often outweigh it.", "Where the asymmetry is near 1, Vzz's sign and axis say little.", "The remaining notes are on the crystal's structure and ground state.", "The crystal's structure is within 0.1 Å of space group Cc.", "The crystal's relaxation began in space group Ima2 with 18 atoms in the primitive cell, and didn't keep that symmetry.", "The magnetic order is undecided, since the states that were compared may fill their orbitals differently.", "The pattern of the opposed spins is in doubt, since the order that was lowest in rougher runs seems to lack a change of structure by which the ground state gained.", "Against the structure on which the magnetic orders were first compared, the lowest one's relaxation strains the crystal by up to 2.0% and shifts atoms by up to 0.30 Å.", "An earlier run with moments ended about 10 meV per atom below the ground state that is given, in a state of the electrons that the final runs didn't find again. So the crystal's energy is probably too high by about that, and the differences between its magnetic orders are in doubt.", "Without a U, the gap in r²SCAN of a compound with moments on an open d shell can be several times too narrow."]}, "run_times": {"this_property": ["r²SCAN single point with electric field gradients (36 atoms, 240 k-points, spin-polarised): 9.4 min on 16 vCPUs (AMD EPYC).", "r²SCAN single point (36 atoms, 240 k-points, spin-polarised): 11 min on 16 vCPUs (AMD EPYC).", "Together these used 5.5 vCPU-hours."]}}